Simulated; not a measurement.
{"formula": "Mn4Sb3Te", "space_group": "P-6m2", "property": "relaxed structure and formation energy", "method": {"name": "r²SCAN", "program": "dft", "known_error": "On magnetic metals in our tests, it missed measured formation enthalpies by 0.08 eV per atom and volumes by 2% on average. Its competing phases and elements may have used any of our builds. Put on one zero, their energies agreed within 0.13 meV per atom in nine of ten, but about one magnetic run in fifty ended in another state."}, "notes": ["A learned potential took the relaxation's first steps, and DFT finished it. No distortion of lower symmetry was looked for, except any that an order of spins or orbitals brings, so the crystal may be unstable against one.", "The values with spin–orbit coupling rest on a further run, with no atom moved and the spins started along c. All the others leave it out.", "The hull is built from a list of measured and predicted phases of these elements, in the same method. Most of those were relaxed by a learned potential and then loosely by DFT, which in a few left the potential's cell as it was.", "In our tests the cohesive energies of 22 transition metals missed by 0.4 eV per atom on average, and a compound carries its elements' errors in proportion.", "The states at the Fermi level are averaged over about 0.1 eV.", "A label such as Mn1 counts that element's sites, in the structure's order.", "Our list of phases has no other structure of this formula, so none was compared.", "r²SCAN can give a metal moments that are too large, or that the real one lacks, and can choose the wrong order.", "r²SCAN's large moments on Mn made several metals' volumes over 5% too large in our tests."], "caution": "Some of these results are doubtful; see the notes after them.", "structure": {"cell": {"a": 4.143, "c": 12.137}, "sites": [["Mn", "2g", 0, 0, 0.1209], ["Mn", "2g", 0, 0, 0.3679], ["Sb", "1c", "1/3", "2/3", 0], ["Sb", "2i", "2/3", "1/3", 0.2359], ["Te", "1d", "1/3", "2/3", 0.5]], "relaxed_in": "r²SCAN", "before_relaxation": {"source": "a calculated one, made by putting other elements into a structure from the Materials Project or the Crystallography Open Database and relaxing it with the learned potential PET-OMat", "space_group": "P-6m2", "cell": {"a": 4.13, "c": 11.263}, "sites": [["Mn", "2g", 0, 0, 0.1222], ["Mn", "2g", 0, 0, 0.3687], ["Sb", "1c", "1/3", "2/3", 0], ["Sb", "2i", "2/3", "1/3", 0.2396], ["Te", "1d", "1/3", "2/3", 0.5]]}}, "values": {"formation_energy_eV_per_atom": -0.279, "energy_above_hull_meV_per_atom": 49, "cohesive_energy_eV_per_atom": 3.13, "band_gap_eV": 0.0, "states_at_fermi_level_per_eV_per_atom": 0.37, "unenhanced_sommerfeld_coefficient_mJ_per_K2_per_mol_of_atoms": 0.86, "density_g_per_cm3": 6.56, "volume_Å3_per_atom": 22.55, "magnetic_order": "antiferromagnetic", "kind_of_order_is_decided_in_this_method": false, "net_moment_μB_per_formula_unit": 0.0, "formation_energy_with_spin_orbit_eV_per_atom": -0.277, "band_gap_with_spin_orbit_eV": 0.0, "states_at_fermi_level_with_spin_orbit_per_eV_per_atom": 0.36, "dimensions_of_bonding": 3, "is_polar": false, "nearest_neighbours_Å": {"Mn–Sb": 2.77, "Mn–Te": 2.88}, "neighbours": {"Mn1": "6 Sb (3 at 2.77 and 3 at 2.81 Å) and 2 Mn at 2.93 and 3.00 Å", "Mn2": "3 Sb at 2.88 Å, 3 Te at 2.88 Å and 2 Mn at 3.00 and 3.21 Å", "Sb1": "6 Mn at 2.81 Å [distorted trigonal prism]", "Sb2": "6 Mn (3 at 2.77 and 3 at 2.88 Å) [distorted trigonal prism]", "Te": "6 Mn at 2.88 Å [distorted TeMn₆ trigonal prism]"}, "shortest_distances_of_other_pairs_Å": {"Sb–Sb": 3.73}, "lowest_mixture_of_other_formulas": [{"formula": "MnSb", "space_group": "P6_3/mmc", "share_of_atoms": 0.75, "formation_energy_eV_per_atom": -0.235, "structure_is_from": "the Materials Project"}, {"formula": "MnTe", "space_group": "P4/nmm", "share_of_atoms": 0.25, "formation_energy_eV_per_atom": -0.607, "structure_is_from": "our own calculations"}], "energy_above_that_mixture_meV_per_atom": 49}, "notes_on_the_results": {"notes": ["Through its 3 Te, Mn2 shares a face with 1 Mn, and corners with 12 Mn (Mn–Te–Mn 92 to 131°). That count leaves out Sb.", "The formation energy is relative to antiferromagnetic δ-Mn (lower in r²SCAN than its usual form), rhombohedral Sb and trigonal Te.", "The MnTe in the mixture lies 49 meV per atom below its usual form, which is in space group P6_3/mmc (COD 1537607).", "The magnetic order is undecided, since the lowest states are too close to rank with confidence."]}, "run_times": {"relaxation_and_ground_state": ["r²SCAN single point, 24 runs (spin-polarised): from 15 s (8 atoms, 400 k-points, light settings) to 92 s (16 atoms, 200 k-points, light settings) on 4 vCPUs, summing to 17 min.", "r²SCAN single point, 7 runs (spin-polarised): from 8 s (16 atoms, 200 k-points, light settings) to 92 s (32 atoms, 144 k-points, light settings) on 16 vCPUs (AMD EPYC), summing to 3.0 min.", "r²SCAN single point (16 atoms, 240 k-points, spin-polarised): 4 s on one H100 GPU.", "r²SCAN relaxation, 4 runs (spin-polarised): from 30 s (8 atoms, 324 k-points, 2 steps) to 2.3 min (8 atoms, 324 k-points, 5 steps) on 4 vCPUs (Intel Xeon), summing to 6.2 min.", "r²SCAN relaxation, 4 runs (spin-polarised, 5 steps): from 21 s (8 atoms, 720 k-points) to 39 s (16 atoms, 112 k-points) on 16 vCPUs, summing to 2.0 min.", "r²SCAN relaxation (8 atoms, 864 k-points, spin-polarised, 4 steps): 5 s on one H100 GPU.", "r²SCAN single point with band energies (16 atoms, 432 k-points, bands at 78 k-points, spin-polarised): 32 s on 16 vCPUs (AMD EPYC).", "r²SCAN single point with density of states (16 atoms, 98 k-points, 784-point k-mesh for the density of states, spin-polarised): 25 s on 16 vCPUs (AMD EPYC).", "r²SCAN+SOC single point with density of states (16 atoms, 98 k-points, 784-point k-mesh for the density of states): 79 s on 16 vCPUs (AMD EPYC).", "Together these used 3.5 vCPU-hours and 8 s of an H100."]}}